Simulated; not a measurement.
{"formula": "Y4RhSn8", "space_group": "Pmm2", "property": "optical response and colour of a metal", "method": {"name": "r²SCAN", "program": "dft", "known_error": "In our tests on 21 metals, its reflectance near 633 nm missed the measured one by 4 percentage points in the median, but by 19 to 28 in copper, TiN and AuAl₂, and in an earlier test by 38 in VN."}, "notes": ["The spectrum is that of independent particles, without local fields or spin–orbit coupling. The free electrons' damping isn't calculated, but taken as 0.1 eV. The transitions between bands are smeared by 0.1 eV, and their lifetimes, which would smooth peaks and dips, are left out.", "A reflectance is a flat surface's at normal incidence, and the colour is that of its mirror reflection in daylight. They and ε are means over polarisations. The film is free-standing and has that mean ε, and the sunlight is AM1.5G. The sphere is far smaller than the wavelength, and a value for a range is a mean over photon energy.", "The lowest plasmon is taken as the first energy at which ε₁ rises through zero with an ε₂ under 2, or under 5 if that zero is sharp. The strongest peak of energy loss can lie far higher. Over 8 eV ε₁ often grazes zero, so the plasmon can be many eV wide, and another zero could have counted. Its energy hasn't been tested against measurement."], "structure": {"cell": {"a": 4.381, "b": 4.431, "c": 17.034}, "sites": [["Y", "1a", 0, 0, 0], ["Y", "1b", 0, 0.5, 0.4884], ["Y", "1c", 0.5, 0, 0.1983], ["Y", "1d", 0.5, 0.5, 0.7033], ["Rh", "1a", 0, 0, 0.7832], ["Sn", "1a", 0, 0, 0.3442], ["Sn", "1a", 0, 0, 0.6342], ["Sn", "1b", 0, 0.5, 0.1609], ["Sn", "1b", 0, 0.5, 0.8632], ["Sn", "1c", 0.5, 0, 0.5213], ["Sn", "1c", 0.5, 0, 0.8648], ["Sn", "1d", 0.5, 0.5, 0.0423], ["Sn", "1d", 0.5, 0.5, 0.3411]], "relaxed_in": "r²SCAN", "starting_structure": "a calculated one from the Alexandria database"}, "values": {"unscreened_plasma_energy_of_free_electrons_eV": 3.6, "least_unscreened_plasma_energy_over_polarisations_eV": 2.32, "polarisation_of_plasmon_and_onset": "along a", "lowest_plasmon_eV": 13.77, "interband_onset_eV": null, "reflectance_percent": {"450 nm": 50, "550 nm": 53, "633 nm": 53, "650 nm": 53}, "permittivity_at_633_nm": {"ε1": -0.05, "ε2": 19}, "interband_ε2": {"0.5 eV": 84, "0.75 eV": 52, "1 eV": 35, "1.25 eV": 23, "1.5 eV": 19, "2 eV": 18, "3 eV": 15, "5 eV": 7.9}, "plasmonic_quality_−ε1/ε2_at_633_nm": 0.0, "colour_CIELAB": {"L*": 77, "a*": -1, "b*": 2, "C*": 2}, "sunlight_absorbed_by_an_opaque_piece_percent": 41, "daylight_through_a_10_nm_film_percent": 24, "width_of_hyperbolic_range_eV": 0.0, "absorption_of_a_small_sphere_in_water_um2_per_um3": {"400 to 700 nm": 15, "700 to 1350 nm": 6.2}, "mean_interband_ε2_from_800_to_2500_nm": 39}, "ground_state": {"method": "r²SCAN", "program": "dft", "energy_above_hull_meV_per_atom": 34, "magnetic_order": "none"}, "notes_on_the_results": {"notes": ["The free electrons' plasma energy is 3.60 eV (4.3 along a, 3.8 along b and 2.3 along c). The plasmon is given for light polarised along a, where the crystal conducts best. That polarisation's ε₁ first rises through zero at 1.97 eV, but with an ε₂ of 19 that is too damped to count as a plasmon. The lowest zero that is sharp, or has little loss, is the plasmon at 13.77 eV.", "For light polarised along a, the ε₂ of the transitions between bands is already over 1 at 0.3 eV, the lowest energy that is looked at, so no onset is given. A clear window, in which it stays under 1 just above the plasmon, is looked for only where the plasmon lies under 5 eV.", "At 633 nm, by axis, ε is −0.14 + 19i along a, −0.20 + 18i along b and 0.20 + 19i along c.", "The absorption of a small sphere of it in water has no strong, clear peak between 0.5 and 5 eV, but rises to 67 μm² per μm³ by 5 eV. The sphere's plasmon needs ε₁ near −3.5 and a small ε₂.", "From 1.94 eV to 2.41 eV, ε₁ is negative for one polarisation and positive for another, and that is the widest of several such stretches. But to count as hyperbolic it has to be larger in size than ε₂ in both, and no such range is 0.05 eV wide. Within that stretch it comes nearest at 2.25 eV, where ε is −1.3 + 19i along a, −0.61 + 17i along b and 1.4 + 19i along c."]}, "run_times": {"this_property": ["r²SCAN single point with independent-particle optics (13 atoms, 196 k-points, 98-point k-mesh for the optics, 206 bands, k·p interpolation between the k-points): 5.0 min on 4 vCPUs (AMD EPYC)."]}}